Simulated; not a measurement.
{"material": "amorphous Si₇₈Zr₂₂ oxynitride with 51% N", "family": "silicate glasses and oxynitrides", "design": {"base": "Si", "second": "Zr", "second_percent": 22, "third": null, "third_percent": 0, "fourth": null, "fourth_percent": 0, "nitrogen": 51}, "nominal_atomic_percent": {"N": 31.34, "O": 30.11, "Si": 30.07, "Zr": 8.48}, "method": "One cell of this glass, which learned potentials quenched from the melt and DFT then relaxed. One cell's values scatter about the glass's. Springs kept the hot anions from pairing. So fast a quench leaves more disorder than a real glass has, and the composition may really crystallise or unmix. VASP then calculated the cells in r²SCAN+rVV10 at one k-point, without spin. A cell counts as relaxed if no force is over 0.15 eV/Å. A learned potential proposes how the ions follow a strain or a field, and directions in which it slides are pinned. That can leave one cell's modulus a fifth too high. The moduli are Voigt's averages, an upper bound. Neighbours are counted within 1.32 times the cation's usual distance to its three nearest anions, and their means are over the cations. The mean bond length averages each kind of bond's median. The formation energy is from the elements' crystals and molecules, whose runs had their own cutoff and k-meshes, with no correction. The electrons' responses are plain r²SCAN's. The spectrum is of independent electrons on a finer mesh, with the empty bands raised by HSE06's shift. Tauc's line is fitted where α is 30,000 to 200,000 per cm, and no gap is given where it ends well below the cells' lowest transitions. The index is at 633 nm, from ε∞ in a finite field, with that spectrum's dispersion.", "check_against_measurements": {"summary": "Against measurements on dense films and bulk glasses of oxides and oxynitrides, this method's mean error, and its root-mean-square error in a change, were: density 1% low and 5% (45 cases); Young's modulus 18% low and 21% (29 cases); index 1% high and 3% (34 cases); dielectric constant κ 3% low and 37% (76 cases); Tauc gap 13% low and 23% (31 cases, and 1 with no value). Over amorphous materials of all sorts, they were 1% high and 2% for 50 bond lengths, and 1% high and 13% for 53 coordination numbers. No formation energy or thermal conductivity was compared.", "properties": {"density": {"bar": "met", "least_change_taken_as_resolved": "12%"}, "Young's modulus": {"bar": "missed, with an error in a change of 21% (23% among films), against a bar of 11% and 64% for predicting no change", "least_change_taken_as_resolved": "26%"}, "refractive index": {"bar": "missed, with an error in a change of 4.1% among films, against a bar of 3.5% and 19% for predicting no change", "least_change_taken_as_resolved": "7%"}, "dielectric constant κ": {"bar": "missed, with an error in a change of 37% (45% among films), against a bar of 15% and 90% for predicting no change", "least_change_taken_as_resolved": "45%"}, "Tauc gap": {"bar": "missed, with an error in a change of 23%, against a bar of 9% and 39% for predicting no change", "least_change_taken_as_resolved": "26%"}, "mean bond length": {"bar": "missed, with an error in a change of 2.7% among films, against a bar of 2% and 22% for predicting no change", "least_change_taken_as_resolved": "4%"}, "mean coordination number": {"bar": "missed, with an error in a change of 13% (15% among films), against a bar of 10% and 69% for predicting no change", "least_change_taken_as_resolved": "17%"}}}, "atoms_in_the_cell": {"N": 30, "O": 29, "Si": 29, "Zr": 8}, "density_g_per_cm3": 3.187, "youngs_modulus_gpa": 128.612, "mean_coordination": 4.351, "mean_bond_length_angstrom": 1.821, "formation_energy_ev_per_atom": -2.035, "static_dielectric_constant": 8.454, "refractive_index": 1.897, "tauc_gap_ev": 4.007, "bulk_modulus_gpa": 100.973, "shear_modulus_gpa": 49.938, "electronic_dielectric_constant": 3.487, "hse06_gap_between_levels_at_gamma_ev": 3.922, "failures": [], "structure_from_the_learned_potential": {"cubic_cell_side_angstrom": 10.832, "positions_angstrom": {"N": [[6.641, 2.47, 8.549], [6.942, 10.478, 4.647], [1.737, 2.531, 2.031], [8.007, 4.839, 1.897], [1.37, 8.491, 7.756], [1.838, 10.109, 3.417], [7.132, 2.588, 0.511], [5.501, 3.273, 5.414], [10.685, 8.917, 10.147], [0.98, 4.683, 3.976], [10.567, 0.797, 0.399], [0.715, 6.472, 5.854], [8.049, 7.714, 2.326], [0.153, 0.152, 8.396], [10.096, 6.44, 0.766], [5.486, 3.908, 2.481], [8.63, 1.45, 9.457], [8.656, 2.636, 6.837], [10.514, 9.065, 2.074], [5.656, 6.649, 2.884], [7.895, 5.717, 7.258], [8.375, 9.831, 0.442], [3.462, 9.058, 9.555], [7.31, 5.585, 4.526], [5.914, 8.275, 0.569], [6.379, 10.524, 1.877], [3.588, 8.242, 1.823], [3.777, 9.104, 4.59], [5.576, 6.907, 6.098], [8.611, 4.525, 9.813]], "O": [[0.58, 2.743, 6.301], [10.284, 3.575, 0.87], [10.818, 8.869, 5.008], [7.327, 2.048, 3.093], [3.424, 6.807, 8.025], [5.029, 9.727, 7.259], [1.913, 0.099, 6.011], [1.817, 7.302, 3.508], [3.978, 0.978, 4.789], [3.102, 4.894, 2.348], [9.895, 8.766, 7.227], [3.612, 0.735, 0.922], [9.954, 6.698, 8.973], [0.018, 2.549, 8.723], [3.027, 3.324, 4.334], [9.84, 0.03, 4.071], [1.666, 2.23, 10.474], [3.918, 3.325, 0.345], [7.745, 8.153, 5.649], [3.404, 0.665, 8.405], [10.106, 6.711, 3.467], [5.501, 10.646, 9.735], [4.631, 5.869, 0.538], [5.177, 4.879, 7.864], [3.516, 5.431, 5.814], [10.362, 4.689, 7.541], [3.062, 2.792, 6.709], [1.607, 6.936, 9.953], [7.951, 0.008, 7.24]], "Si": [[7.013, 3.349, 2.033], [9.243, 4.877, 0.659], [9.119, 5.463, 8.368], [2.904, 2.134, 0.722], [9.734, 7.512, 2.119], [4.337, 10.207, 8.63], [6.86, 0.515, 3.262], [0.68, 6.344, 4.148], [2.873, 10.577, 4.755], [4.451, 6.05, 7.063], [7.329, 6.208, 2.908], [2.098, 3.821, 3.067], [4.377, 4.499, 1.356], [4.943, 7.2, 1.462], [10.306, 1.182, 9.518], [4.022, 2.506, 5.397], [10.071, 9.934, 0.609], [10.168, 3.102, 7.288], [0.398, 8.012, 6.416], [7.297, 6.575, 5.928], [7.712, 3.036, 9.826], [0.485, 2.317, 0.863], [7.228, 8.942, 1.38], [0.163, 9.818, 3.594], [2.783, 8.579, 3.26], [2.512, 7.823, 8.872], [7.936, 1.491, 7.849], [0.014, 7.193, 10.237], [0.059, 9.337, 8.497]], "Zr": [[4.286, 9.694, 0.568], [5.127, 5.111, 4.269], [8.748, 9.96, 5.604], [6.667, 3.856, 6.978], [1.669, 4.509, 5.929], [5.595, 8.992, 5.549], [1.783, 1.305, 7.546], [7.048, 0.545, 10.763]]}}, "structure_relaxed_by_dft": {"cubic_cell_side_angstrom": 10.816, "positions_angstrom": {"N": [[6.622, 2.484, 8.511], [6.942, 10.459, 4.639], [1.733, 2.537, 2.023], [7.998, 4.83, 1.89], [1.364, 8.477, 7.756], [1.842, 10.099, 3.428], [7.105, 2.6, 0.499], [5.489, 3.286, 5.393], [10.67, 8.903, 10.141], [0.972, 4.678, 3.982], [10.533, 0.803, 0.399], [0.713, 6.463, 5.848], [8.036, 7.702, 2.315], [0.136, 0.152, 8.379], [10.084, 6.429, 0.766], [5.474, 3.894, 2.478], [8.604, 1.457, 9.444], [8.644, 2.608, 6.809], [10.498, 9.057, 2.08], [5.642, 6.641, 2.878], [7.903, 5.706, 7.236], [8.358, 9.816, 0.438], [3.463, 9.055, 9.536], [7.295, 5.569, 4.515], [5.896, 8.262, 0.573], [6.369, 10.51, 1.875], [3.571, 8.228, 1.812], [3.774, 9.077, 4.585], [5.582, 6.892, 6.09], [8.603, 4.527, 9.79]], "O": [[0.585, 2.704, 6.271], [10.268, 3.566, 0.85], [10.803, 8.859, 5.005], [7.33, 2.05, 3.074], [3.417, 6.791, 8.014], [5.015, 9.726, 7.229], [1.926, 0.077, 6.046], [1.811, 7.287, 3.499], [3.977, 0.971, 4.806], [3.111, 4.881, 2.368], [9.869, 8.747, 7.218], [3.618, 0.74, 0.953], [9.979, 6.677, 8.947], [0.01, 2.551, 8.703], [3.002, 3.31, 4.353], [9.833, 0.05, 4.076], [1.669, 2.204, 10.447], [3.908, 3.324, 0.332], [7.75, 8.139, 5.617], [3.427, 0.691, 8.411], [10.077, 6.703, 3.473], [5.513, 10.62, 9.72], [4.615, 5.857, 0.527], [5.183, 4.874, 7.841], [3.504, 5.437, 5.797], [10.362, 4.669, 7.501], [3.062, 2.8, 6.724], [1.626, 6.931, 9.956], [7.913, 10.812, 7.238]], "Si": [[7.001, 3.351, 2.02], [9.228, 4.871, 0.65], [9.124, 5.455, 8.345], [2.903, 2.132, 0.72], [9.718, 7.502, 2.119], [4.342, 10.198, 8.613], [6.847, 0.521, 3.258], [0.671, 6.336, 4.149], [2.871, 10.55, 4.775], [4.449, 6.05, 7.049], [7.317, 6.193, 2.899], [2.087, 3.816, 3.077], [4.372, 4.489, 1.35], [4.929, 7.185, 1.453], [10.277, 1.184, 9.499], [4.015, 2.503, 5.406], [10.05, 9.918, 0.613], [10.154, 3.078, 7.248], [0.4, 7.997, 6.413], [7.304, 6.565, 5.91], [7.681, 3.049, 9.799], [0.483, 2.307, 0.859], [7.213, 8.921, 1.375], [0.167, 9.813, 3.595], [2.775, 8.566, 3.253], [2.517, 7.817, 8.863], [7.912, 1.483, 7.835], [0.028, 7.181, 10.229], [0.049, 9.322, 8.488]], "Zr": [[4.266, 9.683, 0.575], [5.096, 5.114, 4.26], [8.748, 9.951, 5.607], [6.669, 3.862, 6.948], [1.65, 4.492, 5.942], [5.595, 8.979, 5.526], [1.792, 1.314, 7.568], [7.038, 0.552, 10.764]]}}, "run_times": ["melt and quench on the learned potential PET-MAD-S 1.6 (with VASP's single points, to correct its pressure), 6 runs (96 to 101 atoms): 3,036 to 6,690 s each on 4 vCPUs (AMD EPYC, Intel Xeon).", "r²SCAN+rVV10 relaxation in VASP, 6 runs (96 to 101 atoms): 175 to 497 s each on 16 vCPUs (AMD EPYC, Intel Xeon).", "r²SCAN response to a field in VASP, 4 runs (96 to 101 atoms): 1,186 to 2,096 s each on 16 vCPUs (AMD EPYC).", "r²SCAN+rVV10 force constants in VASP, 4 runs (96 to 101 atoms): 470 to 788 s each on 16 vCPUs (AMD EPYC).", "r²SCAN+rVV10 elastic constants in VASP, 6 runs (96 to 101 atoms): 699 to 1,052 s each on 16 vCPUs (AMD EPYC).", "HSE06 levels in VASP, 4 runs (96 to 101 atoms): 179 to 304 s each on 16 vCPUs (AMD EPYC).", "r²SCAN optical spectrum in VASP, 4 runs (96 to 101 atoms): 565 to 608 s each on 16 vCPUs (AMD EPYC, Intel Xeon)."]}